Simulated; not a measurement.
{"formula": "TlCoFe2Cl8", "space_group": "P-1", "property": "band gap", "method": {"name": "HSE06, without phonons or spin–orbit coupling", "program": "The DFT code, with its own PAW data", "known_error": "In our tests on 44 magnetic insulators of 3d metals, HSE06 missed the measured gap, mostly an edge of absorption, by 0.7 eV on average, and was usually too wide."}, "notes": ["Spin–orbit coupling, which is left out, may narrow or close this gap.", "In our tests on 202 insulators with thallium, it took 0.15 eV off the gap in the median, and up to 1.0.", "HSE06 can hold up moments and open a false gap in a compound that is really a metal, as many with one d electron or a mixed valence are.", "HSE06 with spin–orbit coupling isn't set up here for magnets.", "The remaining notes are on the crystal's structure and ground state.", "The crystal's structure is within 0.1 Å of space group C2/m.", "r²SCAN+U+rVV10 can choose the wrong magnetic order, or give one to a crystal that really has none.", "With a U, an order of the d orbitals can distort a crystal far more than it really does."], "caution": "The crystal's structure or ground state is in some doubt; see the notes after the results.", "values": {"band_gap_eV": 0.56, "gap_type": null, "least_direct_gap_eV": null, "band_gap_with_spin_orbit_eV": null, "sizes_of_the_largest_moments_within_atomic_spheres_μB": {"Fe": 4.05, "Co": 2.67, "Cl": 0.19}}, "structure": {"cell": {"a": 6.078, "b": 6.127, "c": 8.919, "alpha": 82.49, "beta": 82.26, "gamma": 69.6}, "sites": [["Tl", "1a", 0, 0, 0], ["Co", "1b", 0, 0, 0.5], ["Fe", "2i", 0.3906, 0.3914, 0.2852], ["Cl", "2i", 0.2112, 0.724, 0.702], ["Cl", "2i", 0.2387, 0.2389, 0.503], ["Cl", "2i", 0.2741, 0.7868, 0.2974], ["Cl", "2i", 0.3192, 0.3133, 0.0646]], "relaxed_in": "r²SCAN+U+rVV10 (U = 2.3 eV on Co and 2.5 eV on Fe)", "starting_structure": "a calculated one from the Alexandria database"}, "ground_state": {"method": "r²SCAN+U+rVV10", "program": "dft", "energy_above_hull_meV_per_atom": 91, "band_gap_eV": 0.0, "band_gap_with_spin_orbit_eV": 0.0, "magnetic_order": "ferrimagnetic", "kind_of_order_is_decided_in_this_method": false}, "notes_on_the_results": {"notes": ["By itself the majority spin has a gap of 3.69 eV, and the minority spin one of 0.56.", "The band edges were sought over the whole zone, but the least direct gap wasn't.", "HSE06's state is the lowest that the DFT code found in a search among other orbitals, spin states and valences, in the ground state's cell and magnetic order.", "It lies 8.1 meV per atom below the state that HSE06 reaches without a search, which has no gap.", "Atoms of Fe whose moments are alike in size in r²SCAN+U+rVV10, at about 3.69 μB, have from 3.52 to 4.05 μB in it.", "Its electrons have less symmetry than the structure, which wasn't relaxed in that state.", "A distortion would probably widen the gap.", "The search can miss a lower state, and doesn't try orders of the charges or orbitals that need a larger cell.", "The gap is from a k-mesh of 60 points, and changes by under 1% on one of 168.", "The structure was relaxed as a metal's, since r²SCAN+U+rVV10 leaves it no gap.", "The remaining notes are on the crystal's structure and ground state.", "The crystal's relaxation began in space group C2/m with 12 atoms in the primitive cell, and didn't keep that symmetry.", "The magnetic order is undecided, since the lowest states are too close to rank with confidence.", "The ground state's Fermi level lies about 0.2 eV above a gap of about 1.0 eV, with 1 electron between them for every 12 atoms, and about 0.2 eV below a gap of about 1.5 eV, with 1 hole between them for every 12 atoms.", "The crystal comes out as a metal with its U, which suits insulators: a U favours moments, and an order of charges or orbitals that would open a gap can be missed."]}, "run_times": {"this_property": ["HSE06 single point (12 atoms, 60 k-points, spin-polarised): 3.4 min on 16 vCPUs (Intel Xeon).", "HSE06 search for a lower state of the electrons (12 atoms, 60 k-points, spin-polarised): 20 min on 16 vCPUs (Intel Xeon).", "HSE06 single point with a search for the band edges (12 atoms, 60 k-points, spin-polarised): 99 s on 16 vCPUs (Intel Xeon).", "HSE06 single point with a search for the band edges, on a denser k-mesh (12 atoms, 168 k-points, spin-polarised): 4.4 min on 16 vCPUs (Intel Xeon).", "Together these used 7.7 vCPU-hours."]}}